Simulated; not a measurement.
{"series": "Ions by the loss of L from AlH3L (L neutral), in the gas", "what_changes": "the ligand L", "about": "These values are gathered from the members' own records, and the series may have further members that aren't given here. A pair of members is compared in the methods that have both. The methods disagree on it if two put it in opposite orders, each by more than any stated margin, and it's otherwise too close to tell if one is within that margin. Signs are counted likewise. A percentage is null where the mean size is within the margin. Agreement between methods doesn't show that they're right.", "quantities": [{"quantity": "the threshold at 0 K of dissociative ionisation, in eV", "methods_and_checks": ["A threshold is the least energy that an electron has to bring for the parts at rest, with no barrier or resonance calculated, and a negative one means that the step gives out energy. Single points in PySCF, in a triple-zeta basis with diffuse functions (quadruple zeta for CCSD(T)), on ωB97X-D3(BJ) structures, with a shared spin–orbit shift and, unless the value is vertical, zero-point energy. A member may never have been made. Each ion has the lowest form that any start reached. Other isomers weren't searched for, and may lie lower. The check that follows covers only the members that are marked as within it. On 16 measured thresholds of dissociative ionisation (of halomethanes, three hydrides and three carbonyls), ωB97M-V is off by a mean of 0.25 eV (2.1%), which passes the limit of 3% that was set beforehand, as do its trends."], "members": [{"member": "e⁻ + AlH3(C2H4) → AlH3⁺ + C2H4 + 2 e⁻ (L = C2H4, ethylene)", "ωB97M-V": 10.81, "PBE0-D3(BJ)": 10.72, "r²SCAN-D4": 10.67, "B2GP-PLYP-D3(BJ)": 10.72, "CCSD(T)": 10.85}, {"member": "e⁻ + AlH3(CO) → AlH3⁺ + CO + 2 e⁻ (L = CO, carbonyl)", "ωB97M-V": 10.77, "PBE0-D3(BJ)": 10.75, "r²SCAN-D4": 10.73, "B2GP-PLYP-D3(BJ)": 10.74, "CCSD(T)": 10.85}, {"member": "e⁻ + AlH3(PH3) → AlH3⁺ + PH3 + 2 e⁻ (L = PH3, phosphine)", "ωB97M-V": 10.9, "PBE0-D3(BJ)": 10.89, "r²SCAN-D4": 10.82, "B2GP-PLYP-D3(BJ)": 10.91, "CCSD(T)": 11.01}, {"member": "e⁻ + AlH3(PMe3) → AlH3⁺ + PMe3 + 2 e⁻ (L = PMe3, trimethylphosphine)", "ωB97M-V": 11.44, "PBE0-D3(BJ)": 11.47, "r²SCAN-D4": 11.41, "B2GP-PLYP-D3(BJ)": 11.45, "CCSD(T)": 11.55}, {"member": "e⁻ + AlH3(AsH3) → AlH3⁺ + AsH3 + 2 e⁻ (L = AsH3, arsine)", "ωB97M-V": 10.79, "PBE0-D3(BJ)": 10.75, "r²SCAN-D4": 10.67, "B2GP-PLYP-D3(BJ)": 10.79, "CCSD(T)": 10.88}, {"member": "e⁻ + AlH3(NH3) → AlH3⁺ + NH3 + 2 e⁻ (L = NH3, ammine)", "ωB97M-V": 11.49, "PBE0-D3(BJ)": 11.39, "r²SCAN-D4": 11.36, "B2GP-PLYP-D3(BJ)": 11.44, "CCSD(T)": 11.59}, {"member": "e⁻ + AlH3(NHMe2) → AlH3⁺ + HNMe2 + 2 e⁻ (L = NHMe2, dimethylamine)", "ωB97M-V": 11.71, "PBE0-D3(BJ)": 11.59, "r²SCAN-D4": 11.57, "B2GP-PLYP-D3(BJ)": 11.67, "CCSD(T)": 11.84}, {"member": "e⁻ + AlH3(NMe3) → AlH3⁺ + NMe3 + 2 e⁻ (L = NMe3, trimethylamine)", "ωB97M-V": 11.74, "PBE0-D3(BJ)": 11.59, "r²SCAN-D4": 11.57, "B2GP-PLYP-D3(BJ)": 11.7, "CCSD(T)": 11.87}, {"member": "e⁻ + AlH3(NEtMe2) → AlH3⁺ + NEtMe2 + 2 e⁻ (L = NEtMe2, ethyldimethylamine)", "ωB97M-V": 11.71, "PBE0-D3(BJ)": 11.57, "r²SCAN-D4": 11.54, "B2GP-PLYP-D3(BJ)": 11.67, "CCSD(T)": 11.84}, {"member": "e⁻ + AlH3(py) → AlH3⁺ + pyridine + 2 e⁻ (L = py, pyridine)", "ωB97M-V": 11.61, "PBE0-D3(BJ)": 11.51, "r²SCAN-D4": 11.49, "B2GP-PLYP-D3(BJ)": 11.59, "CCSD(T)": 11.74}, {"member": "e⁻ + AlH3(NCMe) → AlH3⁺ + MeCN + 2 e⁻ (L = NCMe, acetonitrile)", "ωB97M-V": 11.23, "PBE0-D3(BJ)": 11.15, "r²SCAN-D4": 11.13, "B2GP-PLYP-D3(BJ)": 11.2, "CCSD(T)": 11.32}, {"member": "e⁻ + AlH3(OH2) → AlH3⁺ + H2O + 2 e⁻ (L = OH2, aqua)", "ωB97M-V": 11.12, "PBE0-D3(BJ)": 10.98, "r²SCAN-D4": 10.97, "B2GP-PLYP-D3(BJ)": 11.05, "CCSD(T)": 11.21}, {"member": "e⁻ + AlH3(OMe2) → AlH3⁺ + Me2O + 2 e⁻ (L = OMe2, dimethyl ether)", "ωB97M-V": 11.34, "PBE0-D3(BJ)": 11.17, "r²SCAN-D4": 11.17, "B2GP-PLYP-D3(BJ)": 11.29, "CCSD(T)": 11.46}, {"member": "e⁻ + AlH3(thf) → AlH3⁺ + THF + 2 e⁻ (L = thf, tetrahydrofuran)", "ωB97M-V": 11.43, "PBE0-D3(BJ)": 11.26, "r²SCAN-D4": 11.26, "B2GP-PLYP-D3(BJ)": 11.39, "CCSD(T)": 11.55}, {"member": "e⁻ + AlH3(SMe2) → AlH3⁺ + Me2S + 2 e⁻ (L = SMe2, dimethyl sulfide)", "ωB97M-V": 11.24, "PBE0-D3(BJ)": 11.19, "r²SCAN-D4": 11.15, "B2GP-PLYP-D3(BJ)": 11.21, "CCSD(T)": 11.34}], "agreement": {"margin": 0.05, "all methods": {"on_each_member's_sign": {"agree": 15, "disagree": 0}, "on_each_pair's_order": {"agree": 91, "disagree": 0, "too_close_to_tell": 14}}, "PBE0-D3(BJ) against ωB97M-V": {"on_each_member's_sign": {"agree": 15, "disagree": 0}, "on_each_pair's_order": {"agree": 93, "disagree": 0, "too_close_to_tell": 12}, "mean_difference": -0.09, "mean_absolute_difference_as_percent_of_the_mean_size": 0.8, "mean_absolute_difference_in_changes_between_members_as_percent_of_their_mean_size": 17.6}, "r²SCAN-D4 against ωB97M-V": {"on_each_member's_sign": {"agree": 15, "disagree": 0}, "on_each_pair's_order": {"agree": 93, "disagree": 0, "too_close_to_tell": 12}, "mean_difference": -0.121, "mean_absolute_difference_as_percent_of_the_mean_size": 1.1, "mean_absolute_difference_in_changes_between_members_as_percent_of_their_mean_size": 12.8}, "B2GP-PLYP-D3(BJ) against ωB97M-V": {"on_each_member's_sign": {"agree": 15, "disagree": 0}, "on_each_pair's_order": {"agree": 95, "disagree": 0, "too_close_to_tell": 10}, "mean_difference": -0.034, "mean_absolute_difference_as_percent_of_the_mean_size": 0.3, "mean_absolute_difference_in_changes_between_members_as_percent_of_their_mean_size": 7.5}, "CCSD(T) against ωB97M-V": {"on_each_member's_sign": {"agree": 15, "disagree": 0}, "on_each_pair's_order": {"agree": 95, "disagree": 0, "too_close_to_tell": 10}, "mean_difference": 0.105, "mean_absolute_difference_as_percent_of_the_mean_size": 0.9, "mean_absolute_difference_in_changes_between_members_as_percent_of_their_mean_size": 6.7}}}, {"quantity": "the threshold at 0 K of dissociative attachment, with the electron on what remains, in eV", "methods_and_checks": ["A threshold is the least energy that an electron has to bring for the parts at rest, with no barrier or resonance calculated, and a negative one means that the step gives out energy. Single points in PySCF, in a triple-zeta basis with diffuse functions (quadruple zeta for CCSD(T)), on ωB97X-D3(BJ) structures, with a shared spin–orbit shift and, unless the value is vertical, zero-point energy. A member may never have been made. Each ion has the lowest form that any start reached. Other isomers weren't searched for, and may lie lower. Thresholds of attachment aren't checked against measurements."], "members": [{"member": "e⁻ + AlH3(C2H4) → AlH3⁻ + C2H4 (L = C2H4, ethylene)", "ωB97M-V": 0.18, "PBE0-D3(BJ)": 0.01, "r²SCAN-D4": -0.06, "B2GP-PLYP-D3(BJ)": 0.13, "CCSD(T)": 0.02}, {"member": "e⁻ + AlH3(CO) → AlH3⁻ + CO (L = CO, carbonyl)", "ωB97M-V": 0.14, "PBE0-D3(BJ)": 0.03, "r²SCAN-D4": 0.0, "B2GP-PLYP-D3(BJ)": 0.15, "CCSD(T)": 0.03}, {"member": "e⁻ + AlH3(PH3) → AlH3⁻ + PH3 (L = PH3, phosphine)", "ωB97M-V": 0.27, "PBE0-D3(BJ)": 0.17, "r²SCAN-D4": 0.09, "B2GP-PLYP-D3(BJ)": 0.31, "CCSD(T)": 0.18}, {"member": "e⁻ + AlH3(PMe3) → AlH3⁻ + PMe3 (L = PMe3, trimethylphosphine)", "ωB97M-V": 0.81, "PBE0-D3(BJ)": 0.75, "r²SCAN-D4": 0.67, "B2GP-PLYP-D3(BJ)": 0.86, "CCSD(T)": 0.72}, {"member": "e⁻ + AlH3(AsH3) → AlH3⁻ + AsH3 (L = AsH3, arsine)", "ωB97M-V": 0.16, "PBE0-D3(BJ)": 0.04, "r²SCAN-D4": -0.06, "B2GP-PLYP-D3(BJ)": 0.2, "CCSD(T)": 0.05}, {"member": "e⁻ + AlH3(NH3) → AlH3⁻ + NH3 (L = NH3, ammine)", "ωB97M-V": 0.86, "PBE0-D3(BJ)": 0.67, "r²SCAN-D4": 0.62, "B2GP-PLYP-D3(BJ)": 0.84, "CCSD(T)": 0.76}, {"member": "e⁻ + AlH3(NHMe2) → AlH3⁻ + HNMe2 (L = NHMe2, dimethylamine)", "ωB97M-V": 1.09, "PBE0-D3(BJ)": 0.88, "r²SCAN-D4": 0.84, "B2GP-PLYP-D3(BJ)": 1.08, "CCSD(T)": 1.02}, {"member": "e⁻ + AlH3(NMe3) → AlH3⁻ + NMe3 (L = NMe3, trimethylamine)", "ωB97M-V": 1.11, "PBE0-D3(BJ)": 0.88, "r²SCAN-D4": 0.84, "B2GP-PLYP-D3(BJ)": 1.11, "CCSD(T)": 1.05}, {"member": "e⁻ + AlH3(NEtMe2) → AlH3⁻ + NEtMe2 (L = NEtMe2, ethyldimethylamine)", "ωB97M-V": 1.08, "PBE0-D3(BJ)": 0.86, "r²SCAN-D4": 0.81, "B2GP-PLYP-D3(BJ)": 1.08, "CCSD(T)": 1.01}, {"member": "e⁻ + AlH3(py) → AlH3⁻ + pyridine (L = py, pyridine)", "ωB97M-V": 0.98, "PBE0-D3(BJ)": 0.79, "r²SCAN-D4": 0.76, "B2GP-PLYP-D3(BJ)": 0.99, "CCSD(T)": 0.91}, {"member": "e⁻ + AlH3(NCMe) → AlH3⁻ + MeCN (L = NCMe, acetonitrile)", "ωB97M-V": 0.6, "PBE0-D3(BJ)": 0.43, "r²SCAN-D4": 0.4, "B2GP-PLYP-D3(BJ)": 0.6, "CCSD(T)": 0.49}, {"member": "e⁻ + AlH3(OH2) → AlH3⁻ + H2O (L = OH2, aqua)", "ωB97M-V": 0.5, "PBE0-D3(BJ)": 0.27, "r²SCAN-D4": 0.24, "B2GP-PLYP-D3(BJ)": 0.46, "CCSD(T)": 0.38}, {"member": "e⁻ + AlH3(OMe2) → AlH3⁻ + Me2O (L = OMe2, dimethyl ether)", "ωB97M-V": 0.71, "PBE0-D3(BJ)": 0.46, "r²SCAN-D4": 0.44, "B2GP-PLYP-D3(BJ)": 0.7, "CCSD(T)": 0.63}, {"member": "e⁻ + AlH3(thf) → AlH3⁻ + THF (L = thf, tetrahydrofuran)", "ωB97M-V": 0.8, "PBE0-D3(BJ)": 0.55, "r²SCAN-D4": 0.53, "B2GP-PLYP-D3(BJ)": 0.79, "CCSD(T)": 0.72}, {"member": "e⁻ + AlH3(SMe2) → AlH3⁻ + Me2S (L = SMe2, dimethyl sulfide)", "ωB97M-V": 0.62, "PBE0-D3(BJ)": 0.48, "r²SCAN-D4": 0.42, "B2GP-PLYP-D3(BJ)": 0.62, "CCSD(T)": 0.51}], "agreement": {"margin": 0.05, "all methods": {"on_each_member's_sign": {"agree": 12, "disagree": 2, "too_close_to_tell": 1}, "on_each_pair's_order": {"agree": 91, "disagree": 0, "too_close_to_tell": 14}}, "PBE0-D3(BJ) against ωB97M-V": {"on_each_member's_sign": {"agree": 12, "disagree": 0, "too_close_to_tell": 3}, "on_each_pair's_order": {"agree": 93, "disagree": 0, "too_close_to_tell": 12}, "mean_difference": -0.176, "mean_absolute_difference_as_percent_of_the_mean_size": 26.6, "mean_absolute_difference_in_changes_between_members_as_percent_of_their_mean_size": 16.9}, "r²SCAN-D4 against ωB97M-V": {"on_each_member's_sign": {"agree": 12, "disagree": 2, "too_close_to_tell": 1}, "on_each_pair's_order": {"agree": 93, "disagree": 0, "too_close_to_tell": 12}, "mean_difference": -0.225, "mean_absolute_difference_as_percent_of_the_mean_size": 34.0, "mean_absolute_difference_in_changes_between_members_as_percent_of_their_mean_size": 12.5}, "B2GP-PLYP-D3(BJ) against ωB97M-V": {"on_each_member's_sign": {"agree": 15, "disagree": 0}, "on_each_pair's_order": {"agree": 95, "disagree": 0, "too_close_to_tell": 10}, "mean_difference": 0.000667, "mean_absolute_difference_as_percent_of_the_mean_size": 2.9, "mean_absolute_difference_in_changes_between_members_as_percent_of_their_mean_size": 7.7}, "CCSD(T) against ωB97M-V": {"on_each_member's_sign": {"agree": 12, "disagree": 0, "too_close_to_tell": 3}, "on_each_pair's_order": {"agree": 95, "disagree": 0, "too_close_to_tell": 10}, "mean_difference": -0.0953, "mean_absolute_difference_as_percent_of_the_mean_size": 14.4, "mean_absolute_difference_in_changes_between_members_as_percent_of_their_mean_size": 7.1}}}]}